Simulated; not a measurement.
{"formula": "MgMnRh4Ga2", "space_group": "P4/mmm", "property": "magnetic ground state among collinear orders", "method": {"name": "r²SCAN", "program": "dft", "known_error": "On metals of V to Ni other than oxides and halides in our tests, it told rightly whether a magnet has a net moment or is an antiferromagnet in 82 of 96, made strong magnets' net moments 14% too large on average, and gave moments to 13 of 22 that have no magnetic order. Its competing phases and elements may have used any of our builds. Put on one zero, their energies agreed within 0.13 meV per atom in nine of ten, but about one magnetic run in fifty ended in another state."}, "notes": ["The moments are spins alone, and a site's is that within a sphere whose radius is about 0.4 of its atom's shortest bond.", "Plain r²SCAN's moments in the antiferromagnetic metals that we tested were about right where the measured ones are large, but 1 to 2 μB too high where those are about 2 μB or less. Plain r²SCAN also gives moments, small or large, to many metals that have no magnetic order."], "caution": "Some of these results are doubtful; see the notes after them.", "structure": {"cell": {"a": 4.267, "c": 6.04}, "sites": [["Mg", "1a", 0, 0, 0], ["Mn", "1d", 0.5, 0.5, 0.5], ["Rh", "4i", 0, 0.5, 0.2538], ["Ga", "1b", 0, 0, 0.5], ["Ga", "1c", 0.5, 0.5, 0]], "relaxed_in": "r²SCAN", "starting_structure": "a calculated one from the Open Quantum Materials Database"}, "values": {"magnetic_order": "antiferromagnetic", "kind_of_order_is_decided_in_this_method": true, "net_moment_μB_per_formula_unit": 0.0, "site_moments_μB": {"Mn": [3.83, -3.83], "Rh": [0.1, -0.1, 0.0]}, "list_of_orders": [{"order": "the ground state's order (spins opposed in half of the Mn–Mn pairs at 4.27 Å and all at 6.04 Å)", "energy_meV_per_magnetic_atom": -66}, {"order": "spins opposed in half of the Mn–Mn pairs at 4.27 Å and 2/3 at 6.04 Å", "energy_meV_per_magnetic_atom": -54}, {"order": "spins opposed in all of the Mn–Mn pairs at 4.27 Å and none at 6.04 Å", "energy_meV_per_magnetic_atom": -11.1}, {"order": "spins opposed in all of the Mn–Mn pairs at 4.27 Å and 1/3 at 6.04 Å", "energy_meV_per_magnetic_atom": -9.8}, {"order": "parallel spins", "energy_meV_per_magnetic_atom": 0}]}, "ground_state": {"method": "r²SCAN", "program": "dft", "energy_above_hull_meV_per_atom": 0}, "notes_on_the_results": {"notes": ["By their coarse meshes of k-points, the list's energies can be several meV off.", "Spins are opposed in half of the Mn–Mn pairs at 4.27 Å and in all at 6.04 Å. The spins form alternating (101) layers, 3.5 Å apart.", "This is the lowest state found from six collinear starts. The list's distances and energies, per Mn, are from rougher runs with fewer k-points, on the structure relaxed from parallel spins. With the two compared states relaxed and with the full k-points, this state lies 76 meV per Mn below parallel spins. The list leaves out further states, from +4.9 up."]}}